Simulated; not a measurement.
{"formula": "LiTiTe2", "space_group": "P-3m1", "property": "magnetic moments under pressure", "method": {"name": "r²SCAN, from cells of slightly less and more volume with the shape and atoms relaxed, at 0 K", "program": "dft", "known_error": "In our tests of r²SCAN on three strongly magnetic metals, the net moment's fall with pressure was within 12% of the measured one in two of them, but three times too small in YFe₂, and in 29 crystals whose d ln m/d ln V was 1 or more, another meta-GGA found no magnetic order in half, and typically differed by a factor of two in the rest."}, "notes": ["The values leave out spin–orbit coupling.", "The remaining notes are on the crystal's structure and ground state.", "r²SCAN can give a metal moments that are too large, or that the real one lacks, and can choose the wrong order."], "caution": "The crystal's structure or ground state is in some doubt; see the notes after the results.", "structure": {"cell": {"a": 4.002, "c": 6.896}, "sites": [["Li", "1a", 0, 0, 0], ["Ti", "1b", 0, 0, 0.5], ["Te", "2d", "1/3", "2/3", 0.2624]], "relaxed_in": "r²SCAN", "starting_structure": "a calculated one from the Materials Project"}, "values": {"log_moment_slope_with_log_volume": 0.28, "hydrostatic_bulk_modulus_GPa": 39.7}, "ground_state": {"method": "r²SCAN", "program": "dft", "energy_above_hull_meV_per_atom": 0, "magnetic_order": "ferromagnetic", "kind_of_order_is_decided_in_this_method": false}, "notes_on_the_results": {"notes": ["With 2% less and more volume (steps of 0.02 in ln V), and the shape and atoms relaxed, in the same magnetic order, the pressure changes by +0.83 and −0.75 GPa, which is a bulk modulus of 39.7 GPa. Each 1% of volume changes a by 0.28% and c by 0.45%.", "The integral of the spin density's size, which is 0.34 μB per atom, changes by −0.56% when squeezed and by +0.55% when stretched, so d ln m/d ln V is 0.28. The net moment doesn't change.", "The remaining notes are on the crystal's structure and ground state.", "Learned potentials relaxed some other structures of this formula and put them higher, and DFT didn't calculate them, so one may still be lower.", "The magnetic order is undecided, since the lowest states are too close to rank with confidence.", "The Ti ions lie on a symmetry axis and, by a rough count from the net moment, may have their d level partly filled, and no run started from a Jahn–Teller distortion that alternates from ion to ion. So r²SCAN could have missed a gap that needs such a distortion, or an order of the orbitals or charges."]}, "run_times": {"this_property": ["r²SCAN relaxation in a fixed cell, 5 runs (4 atoms, 2,890 k-points, spin-polarised): from 16 s to 27 s (both of those: 1 step) on 16 vCPUs (AMD EPYC), summing to 1.9 min."]}}